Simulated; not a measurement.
{"material": "amorphous Ge₉Se₉₁", "family": "infrared chalcogenide glasses", "design": {"base": "Se", "second": "Ge", "second_percent": 9, "third": null, "third_percent": 0, "fourth": null, "fourth_percent": 0}, "nominal_atomic_percent": {"Ge": 9.0, "Se": 91.0}, "method": "One cell of this glass, which learned potentials quenched from the melt and DFT then relaxed. One cell's values scatter about the glass's. The melts were cooled under a load, which was chosen to bring six trial glasses near their measured densities. So fast a quench leaves more disorder than a real glass has, and the composition may really crystallise or unmix. VASP then calculated the cells in r²SCAN+rVV10 at one k-point, without spin. A cell counts as relaxed if no force is over 0.15 eV/Å. A learned potential proposes how the ions follow a strain or a field, and directions in which it slides are pinned. That can leave one cell's modulus a fifth too high. The moduli are Voigt's averages, an upper bound. Neighbours are counted within 0.4 Å of the sum of their covalent radii but not across four-membered rings, and their means are over the atoms. The mean bond length averages each kind of bond's median. The formation energy is from the elements' crystals and molecules, whose runs had their own cutoff and k-meshes, with no correction. The electrons' responses are plain r²SCAN's. The spectrum is of independent electrons on a finer mesh, with the empty bands raised by HSE06's shift. Tauc's line is fitted where α is 100,000 to 400,000 per cm. The index is at 1550 nm, from that spectrum alone. The index leaves out the defects' absorption, below the Tauc gap or under 0.25 eV in r²SCAN. A nearly gapless cell's index can be a fifth from the others'.", "check_against_measurements": {"summary": "Against measurements on chalcogenide films and glasses, this method's mean error, and its root-mean-square error in a change, were: density 3% low and 4% (32 cases, and 1 with no value); Young's modulus 14% low and 20% (32 cases); index 7% high and 11% (18 cases); dielectric constant κ 4% high and 24% (8 cases, and 2 with no value); Tauc gap 22% low and 29% (27 cases). Over amorphous materials of all sorts, they were 1% high and 2% for 50 bond lengths, and 1% high and 13% for 53 coordination numbers. Between like materials the Tauc gap did no better than predicting no change. There were too few cases to judge dielectric constant κ. No formation energy or thermal conductivity was compared.", "properties": {"density": {"bar": "met", "least_change_taken_as_resolved": "10%"}, "Young's modulus": {"bar": "missed, with an error in a change of 20%, against a bar of 13% and 44% for predicting no change", "least_change_taken_as_resolved": "22%"}, "refractive index": {"bar": "missed, with an error in a change of 11%, against a bar of 3.5% and 22% for predicting no change", "least_change_taken_as_resolved": "13%"}, "mean bond length": {"bar": "missed, with an error in a change of 2.7% among films, against a bar of 2% and 22% for predicting no change", "least_change_taken_as_resolved": "4%"}, "mean coordination number": {"bar": "missed, with an error in a change of 13% (15% among films), against a bar of 10% and 69% for predicting no change", "least_change_taken_as_resolved": "17%"}}, "failed": {"Tauc gap, between like materials": "an error in a change of 29%, against a bar of 9% and 24% for predicting no change"}}, "atoms_in_the_cell": {"Ge": 9, "Se": 91}, "density_g_per_cm3": 4.154, "youngs_modulus_gpa": 10.692, "mean_coordination": 2.18, "mean_bond_length_angstrom": 2.37, "formation_energy_ev_per_atom": 0.009, "static_dielectric_constant": 7.749, "refractive_index": 2.549, "tauc_gap_ev": 1.607, "bulk_modulus_gpa": 9.393, "shear_modulus_gpa": 4.08, "electronic_dielectric_constant": 6.408, "hse06_gap_between_levels_at_gamma_ev": 1.915, "failures": [], "structure_from_the_learned_potential": {"cubic_cell_side_angstrom": 14.506, "positions_angstrom": {"Ge": [[13.22, 6.888, 7.984], [14.492, 9.495, 9.78], [5.527, 12.607, 8.985], [3.312, 2.225, 4.273], [5.746, 3.041, 6.669], [8.674, 9.728, 13.662], [1.888, 8.477, 1.054], [0.396, 12.674, 2.823], [6.054, 9.253, 8.418]], "Se": [[9.203, 12.131, 8.779], [13.646, 2.74, 0.65], [7.585, 13.788, 8.603], [5.129, 2.328, 1.046], [3.039, 6.146, 5.723], [8.011, 7.894, 8.23], [10.037, 13.439, 4.843], [0.734, 12.62, 8.831], [6.222, 13.699, 12.765], [2.391, 2.162, 6.489], [10.769, 1.298, 13.717], [5.264, 4.869, 8.074], [11.196, 8.592, 2.555], [13.485, 13.405, 6.131], [10.725, 2.992, 3.573], [6.068, 14.277, 4.47], [11.618, 8.587, 8.256], [8.517, 3.644, 8.777], [3.955, 13.11, 12.262], [7.636, 1.232, 3.451], [14.321, 10.392, 3.289], [10.794, 0.445, 11.489], [14.098, 1.631, 10.624], [10.686, 5.251, 6.533], [0.5, 7.21, 9.551], [3.989, 8.063, 8.791], [2.989, 9.967, 14.011], [11.59, 9.365, 4.75], [5.999, 7.428, 2.025], [9.631, 9.603, 11.491], [11.931, 4.723, 4.618], [0.047, 7.059, 13.13], [0.862, 12.318, 13.945], [9.745, 11.409, 0.482], [11.701, 10.214, 0.904], [0.961, 5.13, 6.295], [7.921, 8.653, 2.582], [6.359, 3.642, 9.79], [6.447, 12.374, 0.18], [7.567, 2.816, 12.927], [2.253, 12.813, 1.363], [12.414, 4.744, 0.978], [10.033, 6.538, 12.616], [4.717, 10.474, 2.95], [14.035, 6.914, 5.747], [8.487, 0.978, 14.042], [9.793, 11.918, 11.055], [3.42, 1.935, 12.298], [4.343, 1.218, 7.352], [8.026, 2.393, 6.816], [8.084, 5.757, 11.485], [8.213, 8.188, 5.894], [6.026, 10.706, 10.289], [1.904, 9.292, 3.312], [4.023, 14.082, 10.137], [0.061, 3.975, 10.878], [9.522, 10.13, 5.487], [2.982, 2.475, 0.028], [6.362, 10.183, 13.855], [4.014, 0.072, 3.384], [11.658, 0.354, 5.816], [2.056, 4.054, 9.664], [11.806, 2.012, 10.125], [13.012, 9.616, 11.622], [6.088, 10.447, 6.37], [7.04, 10.883, 3.018], [9.061, 7.511, 0.029], [14.452, 2.057, 2.71], [6.504, 3.998, 0.182], [12.196, 4.77, 8.3], [2.93, 8.237, 6.721], [10.246, 4.052, 1.519], [13.225, 13.22, 10.068], [14.01, 14.229, 14.231], [5.282, 3.554, 4.404], [4.736, 8.262, 3.806], [13.253, 10.269, 7.901], [1.876, 3.504, 2.914], [12.96, 13.653, 1.754], [4.39, 11.969, 6.997], [3.674, 4.092, 11.363], [2.989, 6.351, 0.752], [3.315, 8.41, 12.271], [5.004, 6.999, 13.028], [14.089, 8.097, 0.669], [6.72, 7.624, 11.374], [1.818, 10.974, 10.08], [0.873, 13.895, 4.827], [13.264, 11.929, 12.052], [1.249, 5.244, 14.031], [9.344, 14.277, 2.76]]}}, "structure_relaxed_by_dft": {"cubic_cell_side_angstrom": 14.634, "positions_angstrom": {"Ge": [[13.314, 7.45, 8.568], [0.474, 10.244, 9.49], [6.655, 12.85, 9.086], [2.916, 2.424, 4.199], [5.081, 2.751, 6.93], [8.983, 9.547, 14.007], [1.67, 8.442, 0.601], [0.156, 12.329, 2.303], [6.134, 9.312, 8.499]], "Se": [[10.422, 12.341, 9.679], [12.842, 2.518, 2.115], [8.798, 13.942, 9.213], [5.132, 2.384, 0.944], [2.838, 6.069, 6.119], [7.754, 7.575, 8.341], [9.508, 13.079, 4.302], [1.293, 12.715, 7.282], [6.312, 13.488, 13.087], [1.68, 2.124, 6.223], [11.145, 1.883, 13.605], [5.057, 4.753, 8.219], [11.224, 8.371, 2.96], [13.166, 13.161, 5.417], [10.301, 3.347, 4.817], [5.547, 14.559, 4.175], [11.833, 9.293, 8.706], [8.173, 3.168, 8.642], [4.307, 13.144, 11.787], [7.325, 1.265, 3.339], [14.258, 10.169, 3.212], [12.086, 0.456, 12.001], [14.496, 2.3, 9.865], [10.53, 5.997, 7.506], [0.519, 7.924, 10.008], [3.983, 8.316, 9.018], [3.216, 9.857, 14.042], [11.421, 9.093, 5.179], [5.961, 7.019, 1.858], [10.411, 9.65, 12.093], [11.558, 5.229, 5.542], [14.178, 6.547, 13.199], [2.161, 13.514, 14.193], [9.575, 11.2, 1.006], [11.644, 10.275, 1.617], [0.622, 5.329, 6.736], [7.804, 8.223, 2.641], [6.312, 3.757, 9.968], [6.281, 11.976, 0.199], [7.416, 2.322, 12.699], [2.408, 12.13, 1.495], [11.521, 4.329, 1.505], [10.371, 6.504, 12.792], [4.527, 9.868, 3.082], [14.047, 7.279, 6.28], [8.969, 1.024, 13.873], [10.504, 12.037, 12.01], [3.23, 1.936, 12.427], [3.436, 1.097, 7.41], [7.081, 1.491, 7.376], [8.462, 5.72, 11.606], [7.995, 7.797, 5.989], [6.759, 10.802, 10.251], [1.587, 8.895, 2.988], [5.202, 14.498, 10.118], [0.057, 4.508, 10.889], [9.251, 9.776, 5.72], [2.954, 2.641, 14.631], [6.637, 9.867, 13.808], [3.559, 0.417, 3.018], [11.136, 14.323, 5.462], [2.19, 4.603, 9.889], [12.255, 1.733, 10.015], [14.488, 11.338, 11.502], [6.212, 10.417, 6.394], [6.851, 10.406, 2.959], [9.374, 7.28, 0.153], [14.079, 3.458, 3.919], [6.519, 3.804, 14.301], [12.189, 5.435, 9.124], [3.005, 8.245, 6.856], [9.476, 4.026, 2.769], [14.485, 13.993, 8.852], [0.356, 0.198, 0.234], [4.949, 3.566, 4.69], [4.641, 7.617, 3.718], [13.501, 10.689, 7.766], [1.561, 4.023, 3.026], [13.408, 13.089, 0.492], [5.414, 12.528, 7.074], [3.651, 4.167, 11.669], [2.532, 6.224, 0.343], [3.549, 8.454, 12.164], [5.156, 6.838, 12.639], [14.048, 8.563, 14.443], [7.167, 7.664, 11.49], [2.49, 11.262, 8.642], [0.141, 14.072, 3.942], [0.792, 13.439, 10.876], [0.394, 5.196, 0.252], [8.826, 14.329, 2.433]]}}, "run_times": ["melt and quench on a learned NEP in LAMMPS, and an anneal on PET-MAD-S 1.6, 6 runs (100 atoms): 666 to 1,115 s each on 4 vCPUs (AMD EPYC, Intel Xeon).", "r²SCAN+rVV10 relaxation in VASP, 6 runs (100 atoms): 445 to 2,414 s each on 16 vCPUs (AMD EPYC, Intel Xeon).", "r²SCAN response to a field in VASP, 4 runs (100 atoms): 1,702 to 2,681 s each on 16 vCPUs (AMD EPYC).", "r²SCAN+rVV10 force constants in VASP, 4 runs (100 atoms): 640 to 762 s each on 16 vCPUs (AMD EPYC).", "r²SCAN+rVV10 elastic constants in VASP, 6 runs (100 atoms): 653 to 1,167 s each on 16 vCPUs (AMD EPYC, Intel Xeon).", "HSE06 levels in VASP, 4 runs (100 atoms): 159 to 277 s each on 16 vCPUs (AMD EPYC).", "r²SCAN optical spectrum in VASP, 4 runs (100 atoms): 412 to 690 s each on 16 vCPUs (AMD EPYC, Intel Xeon)."]}